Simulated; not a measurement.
{"formula": "TlNiSbCl6", "space_group": "P312", "property": "magnetic ground state among collinear orders", "method": {"name": "r²SCAN+U+rVV10 (U = 2.4 eV on Ni)", "program": "dft", "known_error": "On oxides and halides with a U in our tests, it told rightly whether a magnet has a net moment or is an antiferromagnet in 158 of 184, missed measured ordered moments by 0.3 μB on average, and gave an order to 10 of 11 that really have none. Its competing phases and elements may have used any of our builds. Put on one zero, their energies agreed within 0.13 meV per atom in nine of ten, but about one magnetic run in fifty ended in another state."}, "notes": ["The moments are spins alone, and a site's is that within a sphere whose radius is about 0.4 of its atom's shortest bond.", "The values with spin–orbit coupling rest on a further run, with no atom moved and the spins started along c. All the others leave it out.", "In our tests on five chlorides and bromides, the gap in r²SCAN with a U was up to 1.5 eV too narrow."], "caution": "Some of these results are doubtful; see the notes after them.", "structure": {"cell": {"a": 6.592, "c": 6.871}, "sites": [["Tl", "1a", 0, 0, 0], ["Ni", "1d", "1/3", "2/3", 0.5], ["Sb", "1f", "2/3", "1/3", 0.5], ["Cl", "6l", 0.0275, 0.3812, 0.7092]], "relaxed_in": "r²SCAN+U+rVV10 (U = 2.4 eV on Ni)", "starting_structure": "a calculated one from the Alexandria database"}, "values": {"magnetic_order": "antiferromagnetic", "kind_of_order_is_decided_in_this_method": true, "net_moment_μB_per_formula_unit": 0.0, "site_moments_μB": {"Ni": [1.69, -1.69], "Cl": [0.04, -0.04]}, "with_spin_orbit": {"sizes_of_spin_moments_μB": {"Ni": 1.69}}, "without_it_on_the_same_k_points": {"sizes_of_spin_moments_μB": {"Ni": 1.69}}, "list_of_orders": [{"order": "the ground state's order (spins opposed in none of the Ni–Ni pairs at 6.59 Å and all at 6.87 Å)", "energy_meV_per_magnetic_atom": -0.9}, {"order": "spins opposed in 2/3 of the Ni–Ni pairs at 6.59 Å and all at 6.87 Å", "energy_meV_per_magnetic_atom": -0.8}, {"order": "spins opposed in 2/3 of the Ni–Ni pairs at 6.59 Å and none at 6.87 Å", "energy_meV_per_magnetic_atom": -0.7}, {"order": "parallel spins", "energy_meV_per_magnetic_atom": 0}]}, "ground_state": {"method": "r²SCAN+U+rVV10", "program": "dft", "energy_above_hull_meV_per_atom": 65}, "notes_on_the_results": {"notes": ["By their coarse meshes of k-points, the list's energies can be several meV off.", "The lowest orders that were compared lie within 1 meV per magnetic atom of each other, so in this method the crystal would order only below about 10 K, if at all, unless other pairs of spins couple more strongly.", "Spins are parallel out to 6.59 Å, and opposed in all of the Ni–Ni pairs at 6.87 Å and in all at 9.52 Å. The spins form alternating (001) layers, 6.9 Å apart. With its spins parallel, the net moment is 2.00 μB per formula unit, which counts the spin outside the spheres too.", "This is the lowest state found from five collinear starts. The list's distances and energies, per Ni, are from rougher runs with fewer k-points, on the structure relaxed from parallel spins. With the full k-points, and relaxed only where that promised a gain, this state lies 0.6 meV per Ni below parallel spins. Relaxing this order promised next to no gain, so its structure is the one to which the parallel start relaxed. The list leaves out the state without moments, which lies at +2304."]}}